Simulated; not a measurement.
{"what": "Decomposition of CH2CHNCH2 in the gas", "formula": "C3H5N", "about": "The first step by which one uncharged molecule falls into two, in the gas, which competes with atomic layer deposition. Routes of several steps, chains of radicals, reactions between molecules and those on surfaces weren't searched, and any of them can be far faster. The molecule is a precursor, a co-reactant or a possible by-product of a cycle that deposits a conductor, and may never have been made. Formulas show which atoms are joined, and no multiple bonds.", "method": {"program": "The DFT code, in Gaussian basis sets, with all electrons and scalar relativity (X2C), but for the values that are marked as in plane waves.", "search": "The learned potential OrbMol-v2 searched each species' shapes, conformers and spins. It also ranked the breaking of every bond outside a ring, and the usual eliminations, in which an atom or group moves through a ring of up to six to another that then leaves. It sought the saddles of up to six with low products. DFT followed the loss of each ligand from a metal, and what the potential found likeliest of the rest. Retro-ene steps, those that break two bonds of a ring, and most within one alkyl group weren't searched.", "structures": "The lowest few forms of each low spin, and the saddles, were relaxed in PBE0-D3(BJ), which also gave the harmonic vibrations. That used x2c-TZVPPall on C and H, and the energies' basis on other atoms.", "energies": "Single points on those structures, each with a search for lower electronic states, in x2c-TZVPPall (quadruple zeta from K on) with added diffuse functions, and with no counterpoise correction. Open shells are unrestricted, and so is a singlet where that lowers it. Each species has the spin that is lowest in ωB97M-V, which is the main method, and a saddle has the molecule's. ωB97M(2) is a double hybrid, which can fail badly for a partly filled d shell.", "CCSD(T)": "On restricted Hartree–Fock orbitals, in x2c-TZVPPall, plus MP2's change on going to x2c-QZVPPall with added diffuse functions. Hf to Hg instead have cc-pwCVTZ-PP and cc-pwCVQZ-PP, with core potentials. The valence is correlated, with any shells just under it. It isn't extrapolated to a complete basis.", "plane_waves": "Four functionals that are used on metals' surfaces are shown for comparison, and enter no rate. They are PAW single points on the same structures and spins, with 10 Å or more between periodic images, and cutoffs centred on 510 or 570 eV. RPBE has no dispersion, and optB88-vdW is close kin to rev-vdW-DF2, so their agreement shows little.", "thermal_terms": "An ideal gas of rigid rotors with unscaled harmonic vibrations, in one conformer. The entropy of modes under about 100 cm⁻¹ is damped by Grimme's formula. All the methods share these terms, and the spin–orbit shift.", "charges_and_bond_orders": "Intrinsic charges come from the DFT code's own form of intrinsic atomic orbitals, and bond orders are Wiberg–Mayer indices in similar orbitals.", "rates": "A channel with a saddle has transition-state theory's rate, with no tunnelling. One without is a rough ceiling, as no path was calculated: the equilibrium constant, times the rate at which its products would rejoin at every collision of hard spheres 5 Å across. That ceiling and kT/h cap every channel. A barrier to rejoining, a change of spin or the need to line up can make the real rate lower by powers of ten. Each is then slowed to 100 Pa of N2 by Lindemann and Hinshelwood's formula, with strong collisions and harmonic states. They're forward rates alone, and an error of 10 kJ/mol changes one 8-fold at 300 °C. The shared entropies' error can be tenfold too, and isn't in the spread."}, "check_against_measurements": "On 36 measured main-group bond enthalpies (nearly all to H, halogens or alkyls, and none of them to Ga or In), ωB97M-V is off by a mean of 10 kJ/mol (3.1%), and passes the marks that were set beforehand. Those had too few cases like this molecule's fastest channel to check it. Against 5 measured rates of silanes' and aluminium alkyls' eliminations at high pressure, the rates were off by a mean factor of 18.1 in ωB97M-V, 19.8 in PBE0-D3(BJ) and 86.0 in r²SCAN-D4. As free-energy barriers, in ωB97M-V, 8 differences between them of over 0.2 eV (0.68 on average) were 29% off, and 100% had the right sign. So ωB97M-V missed our pass mark (tenfold, with differences under 50% off and 85% right in sign). No transition metal's rate was checked, nor the slowing at low pressure.", "searched": {"starts_of_the_molecule": 32, "channels_ranked_by_the_learned_potential": 7, "saddles_sought": 1, "saddles_that_it_found": 0}, "doubts": ["A molecule with a ring or a multiple bond often falls apart fastest by a shift of hydrogen, a retro-ene step or its ring's opening, which the total lacks.", "Some of these results are doubtful; see the notes after them."], "channels": [{"reaction": "CH2CHNCH2 → CH2CH + CH2N", "how": "a covalent bond breaks", "products_less_the_molecule": {"enthalpy_at_298_K_kJ_per_mol": {"ωB97M-V": 366.1, "PBE0-D3(BJ)": 364.3, "r²SCAN-D4": 341.7, "ωB97M(2)": 372.3, "CCSD(T)": 364.0}, "agreement": "They agree on its sign, and span 31 kJ/mol, or 8% of ωB97M-V's.", "the_same_in_plane_waves": {"rev-vdW-DF2": 369.0, "r²SCAN+rVV10": 343.8, "optB88-vdW": 359.7, "RPBE": 333.7}, "PBE0-D3(BJ)_entropy_at_298_K_and_1_bar_J_per_mol_K": 178}, "ceiling_on_the_forward_rate_at_300_°C": {"log10_per_s_in_100_Pa_of_N2": {"ωB97M-V": -14.6, "PBE0-D3(BJ)": -14.5, "r²SCAN-D4": -12.7, "ωB97M(2)": -15.1, "CCSD(T)": -14.4}, "in_ωB97M-V": {"at_high_pressure": {"log10_per_s": -14.0, "Arrhenius_energy_kJ_per_mol": 365, "log10_of_the_prefactor_per_s": 19.3}, "log10_of_the_share_of_10_Pa_of_this_reactant_that_this_step_alone_would_split_at_equilibrium": -10.0}}}, {"reaction": "CH2CHNCH2 → CH2CNCH2 + H", "how": "a covalent bond breaks", "products_less_the_molecule": {"enthalpy_at_298_K_kJ_per_mol": {"ωB97M-V": 398.0, "PBE0-D3(BJ)": 376.9, "r²SCAN-D4": 365.2, "ωB97M(2)": 407.7, "CCSD(T)": 412.2}, "agreement": "They agree on its sign, and span 47 kJ/mol, or 12% of ωB97M-V's.", "the_same_in_plane_waves": {"rev-vdW-DF2": 385.0, "r²SCAN+rVV10": 365.9, "optB88-vdW": 382.6, "RPBE": 360.6}, "PBE0-D3(BJ)_entropy_at_298_K_and_1_bar_J_per_mol_K": 125}, "ceiling_on_the_forward_rate_at_300_°C": {"log10_per_s_in_100_Pa_of_N2": {"ωB97M-V": -19.0, "PBE0-D3(BJ)": -17.0, "r²SCAN-D4": -16.0, "ωB97M(2)": -19.8, "CCSD(T)": -20.3}, "in_ωB97M-V": {"at_high_pressure": {"log10_per_s": -19.0, "Arrhenius_energy_kJ_per_mol": 402, "log10_of_the_prefactor_per_s": 17.7}, "log10_of_the_share_of_10_Pa_of_this_reactant_that_this_step_alone_would_split_at_equilibrium": -12.7}}}, {"reaction": "CH2CHNCH2 → CH2NH + C2H2", "how": "an elimination", "products_less_the_molecule": {"enthalpy_at_298_K_kJ_per_mol": {"ωB97M-V": 154.6, "PBE0-D3(BJ)": 182.8, "r²SCAN-D4": 176.2, "ωB97M(2)": 151.7, "CCSD(T)": 148.7}, "agreement": "They agree on its sign, and span 34 kJ/mol, or 22% of ωB97M-V's.", "the_same_in_plane_waves": {"rev-vdW-DF2": 172.3, "r²SCAN+rVV10": 178.4, "optB88-vdW": 167.8, "RPBE": 150.8}, "PBE0-D3(BJ)_entropy_at_298_K_and_1_bar_J_per_mol_K": 147}, "saddle": "In 48 tries the learned potential found no saddle that joins these, which doesn't show that there is none. It has no rate."}], "these_channels_together": {"conditions": "10 Pa of the vapour in 100 Pa of N2. In ωB97M-V at 300 °C the fastest is CH2CHNCH2 → CH2CH + CH2N, which has only a ceiling. It's for single molecules, with no oligomer counted.", "fastest_of_them_at_300_°C": "the same in every method", "log10_of_the_ceiling_on_the_forward_rate_per_s": {"100 °C": {"ωB97M-V": -32.0, "PBE0-D3(BJ)": -31.8, "r²SCAN-D4": -28.8, "ωB97M(2)": -32.9, "CCSD(T)": -31.7}, "200 °C": {"ωB97M-V": -21.4, "PBE0-D3(BJ)": -21.2, "r²SCAN-D4": -19.0, "ωB97M(2)": -22.0, "CCSD(T)": -21.2}, "300 °C": {"ωB97M-V": -14.6, "PBE0-D3(BJ)": -14.5, "r²SCAN-D4": -12.7, "ωB97M(2)": -15.1, "CCSD(T)": -14.4}, "400 °C": {"ωB97M-V": -9.9, "PBE0-D3(BJ)": -9.8, "r²SCAN-D4": -8.4, "ωB97M(2)": -10.3, "CCSD(T)": -9.8}}, "spread_across_methods_in_powers_of_ten": {"100 °C": 4.1, "200 °C": 3.1, "300 °C": 2.4, "400 °C": 1.9}, "°C_at_which_the_ceiling_on_the_forward_rate_reaches_0.01_per_s": {"ωB97M-V": 710, "PBE0-D3(BJ)": 705, "r²SCAN-D4": 655, "ωB97M(2)": 725, "CCSD(T)": 705}, "°C_at_which_CH2CHNCH2 → CH2CH + CH2N_alone_would_split_1%_of_10_Pa_of_its_reactant_at_equilibrium": {"ωB97M-V": "over 800", "PBE0-D3(BJ)": "over 800", "r²SCAN-D4": 750, "ωB97M(2)": "over 800", "CCSD(T)": "over 800"}}, "species": [{"species": "CH2CHNCH2", "spin_in_ωB97M-V": "singlet", "in_PBE0-D3(BJ)": {"bond_lengths_Å": {"C–H": [1.08, 1.09, 1.1], "C–C": [1.33], "C–N": [1.27, 1.39]}, "dipole_moment_D": 1.48, "highest_filled_level_eV": -7.36, "orbital_gap_eV": 6.05, "zero_point_energy_kJ_per_mol": 192.6, "entropy_at_298_K_J_per_mol_K": 279, "atoms_Å": "C 0.000 0.000 0.000; H -0.726 -0.466 -0.652; H -0.049 -0.203 1.062; C 0.936 0.808 -0.485; H 0.997 1.022 -1.555; N 1.873 1.411 0.350; C 2.735 2.168 -0.186; H 3.480 2.653 0.440; H 2.770 2.363 -1.265"}}, {"species": "CH2N", "spin_in_ωB97M-V": "doublet", "in_PBE0-D3(BJ)": {"bond_lengths_Å": {"C–H": [1.1], "C–N": [1.24]}, "atoms_Å": "C 0.000 0.000 0.000; H -0.014 0.587 0.927; H -0.360 -1.035 0.055; N 0.405 0.485 -1.063"}}, {"species": "CH2CH", "spin_in_ωB97M-V": "doublet", "in_PBE0-D3(BJ)": {"bond_lengths_Å": {"C–H": [1.08, 1.09], "C–C": [1.3]}, "atoms_Å": "C 0.000 0.000 0.000; H -0.295 -0.406 0.955; C 0.693 -0.365 -1.039; H 0.829 0.285 -1.900; H 1.172 -1.344 -1.094"}}, {"species": "CH2CNCH2", "spin_in_ωB97M-V": "doublet", "in_PBE0-D3(BJ)": {"bond_lengths_Å": {"C–H": [1.08, 1.09], "C–C": [1.3], "C–N": [1.24, 1.34]}, "atoms_Å": "C 0.000 0.000 0.000; H -0.118 1.021 -0.344; H -0.661 -0.363 0.778; C 0.920 -0.771 -0.505; N 1.730 -1.533 -1.052; C 3.004 -1.743 -0.695; H 3.583 -2.444 -1.280; H 3.450 -1.230 0.152"}}, {"species": "H", "spin_in_ωB97M-V": "doublet"}, {"species": "CH2NH", "spin_in_ωB97M-V": "singlet", "in_PBE0-D3(BJ)": {"bond_lengths_Å": {"C–H": [1.09], "C–N": [1.26], "N–H": [1.02]}, "atoms_Å": "C 0.000 0.000 0.000; H 0.101 -1.061 0.230; H -1.002 0.346 -0.276; N 1.021 0.737 0.068; H 0.791 1.702 -0.169"}}, {"species": "C2H2", "spin_in_ωB97M-V": "singlet", "in_PBE0-D3(BJ)": {"bond_lengths_Å": {"C–H": [1.06], "C–C": [1.2]}, "atoms_Å": "C 0.000 0.000 0.000; H 0.705 0.551 0.575; C -0.793 -0.620 -0.647; H -1.498 -1.171 -1.223"}}], "relaxed_again_in_plane_waves": {"method": "From the same search, relaxed in rev-vdW-DF2 with the spin held, and with vibrations by finite differences. Its entropy is harmonic, at 1 bar, with softer modes raised to 50 cm⁻¹.", "species": [{"species": "CH2CHNCH2", "in_rev-vdW-DF2": {"spin": "singlet", "entropy_at_298_K_J_per_mol_K": 281, "wavenumbers_cm⁻¹_(imaginary_as_negative)": "146 328 550 575 790 900 907 965 994 1092 1211 1286 1381 1440 1614 1641 2897 2956 3062 3070 3164"}}]}, "notes_on_the_results": {"doubts": ["The total lacks CH2CHNCH2 → CH2NH + C2H2, which has no rate but may be faster."]}, "run_times": ["search over shapes, conformers and spins, with the learned potential OrbMol-v2, 6 runs (4 to 9 atoms): 12 to 28 s each on 4 vCPUs (AMD EPYC, Intel Xeon).", "rev-vdW-DF2 relaxations and vibrations in plane waves, in the DFT code (9 atoms): 509 s on 8 vCPUs (AMD EPYC).", "single points in four functionals in plane waves, in the DFT code, 8 runs (1 to 9 atoms): 71 to 168 s each on 8 vCPUs (AMD EPYC).", "PBE0-D3(BJ) relaxations and vibrations, in the DFT code, 7 runs (1 to 9 atoms): 3 to 120 s each on 4 vCPUs (AMD EPYC).", "single points in four functionals, with PBE0's charges and bond orders, in the DFT code, 7 runs (1 to 9 atoms): 4 to 47 s each on 4 vCPUs (AMD EPYC).", "survey of the ways to fall apart, with the learned potential OrbMol-v2 (9 atoms): 33 s on 4 vCPUs (AMD EPYC).", "CCSD(T) in a triple-zeta basis, and MP2 in a quadruple-zeta one, in the DFT code, 2 runs (8 to 9 atoms): 18 to 42 s each on 8 vCPUs (AMD EPYC).", "CCSD(T) in a triple-zeta basis, and MP2 in a quadruple-zeta one, in the DFT code, 5 runs (1 to 5 atoms): 2 to 13 s each on 4 vCPUs (AMD EPYC).", "search for a saddle point, with the learned potential OrbMol-v2 (9 atoms): 182 s on 4 vCPUs (AMD EPYC)."]}